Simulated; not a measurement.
{"formula": "RbAc2PaS6", "space_group": "R3", "property": "relaxed structure and formation energy", "method": {"name": "r²SCAN+rVV10", "program": "dft", "known_error": "On compounds of Pa to Cm in our tests, with or without rVV10, it missed over 50 measured formation enthalpies by 0.07 to 0.08 eV per atom and 147 volumes by 2.2% on average."}, "notes": ["A learned potential took the relaxation's first steps, and DFT finished it. No distortion of lower symmetry was looked for, except any that an order of spins or orbitals brings, so the crystal may be unstable against one.", "The values with spin–orbit coupling rest on a further run, with no atom moved. All the others leave it out. With Pa to Cm we haven't tested the coupling's effect on the formation energy against measurement, and it can differ much between functionals and between programs.", "The hull is built from a list of measured and predicted phases of these elements, in the same method. Most of those were relaxed by a learned potential and then loosely by DFT, which in a few left the potential's cell as it was.", "In our tests the cohesive energies of Th to Cm missed by up to 1 eV per atom.", "A label such as Ac1 counts that element's sites, in the structure's order.", "The formation energy is relative to bcc Rb, fcc Ac, tetragonal Pa and orthorhombic S₈.", "Our list of phases has no other structure of this formula, so none was compared.", "Few compounds of Pa have been made, so a missing competing phase is likelier than usual.", "Actinium and protactinium have no stable isotopes, so this crystal is radioactive.", "The gap in r²SCAN+rVV10 is typically 20 to 30% too narrow, by our tests.", "With spin–orbit coupling a gap in r²SCAN+rVV10 is usually too narrow, so it needn't be nearer the real one than the gap without."], "values": {"formation_energy_eV_per_atom": -2.097, "energy_above_hull_meV_per_atom": 84, "cohesive_energy_eV_per_atom": 5.48, "band_gap_eV": 2.24, "gap_is_direct": false, "least_direct_gap_eV": 2.26, "density_g_per_cm3": 5.07, "volume_Å3_per_atom": 31.53, "magnetic_order": "none", "formation_energy_with_spin_orbit_eV_per_atom": -2.101, "band_gap_with_spin_orbit_eV": 2.06, "least_direct_gap_with_spin_orbit_eV": 2.07, "dimensions_of_bonding": 3, "is_polar": true, "nearest_neighbours_Å": {"Pa–S": 2.65, "Ac–S": 2.91, "Rb–S": 3.16}, "neighbours": {"Rb": "6 S (3 at 3.16 and 3 at 3.49 Å) [RbS₆ octahedron, uneven bonds, angles 76 to 112°]", "Ac1": "6 S (3 at 2.91 and 3 at 3.02 Å) [AcS₆ octahedron, angles 74 to 100°]", "Ac2": "6 S (3 at 2.98 and 3 at 3.01 Å) [AcS₆ octahedron, angles 70 to 106°]", "Pa": "6 S (3 at 2.65 and 3 at 2.67 Å) [PaS₆ octahedron, angles 82 to 98°]", "S1": "1 Pa at 2.67 Å, 2 Ac at 2.98 and 3.02 Å and 1 Rb at 3.49 Å", "S2": "1 Pa at 2.65 Å, 2 Ac at 2.91 and 3.01 Å and 1 Rb at 3.16 Å"}, "shortest_distances_of_other_pairs_Å": {"Ac–Pa": 3.98}, "lowest_mixture_of_other_formulas": [{"formula": "Ac2S3", "space_group": "Pnma", "share_of_atoms": 0.5, "formation_energy_eV_per_atom": -2.557, "structure_is_by_analogy": true}, {"formula": "RbPaS3", "space_group": "Pm-3m", "share_of_atoms": 0.5, "formation_energy_eV_per_atom": -1.804, "structure_is_from": "OQMD"}], "energy_above_that_mixture_meV_per_atom": 84}, "structure": {"cell": {"a": 7.492, "c": 19.459}, "sites": [["Rb", "3a", 0, 0, 0], ["Ac", "3a", 0, 0, 0.2158], ["Ac", "3a", 0, 0, 0.7349], ["Pa", "3a", 0, 0, 0.5305], ["S", "9b", 0.041, 0.3481, 0.1269], ["S", "9b", 0.0914, 0.7119, 0.2861]], "relaxed_in": "r²SCAN+rVV10", "before_relaxation": {"source": "a calculated one from the Alexandria database", "space_group": "R3", "cell": {"a": 7.517, "c": 19.898}, "sites": [["Rb", "3a", 0, 0, 0], ["Ac", "3a", 0, 0, 0.2161], ["Ac", "3a", 0, 0, 0.735], ["Pa", "3a", 0, 0, 0.5343], ["S", "9b", 0.035, 0.3506, 0.1323], ["S", "9b", 0.098, 0.7211, 0.2885]]}}, "notes_on_the_results": {"notes": ["Through its 6 S, Ac1 shares edges with 3 Pa, and corners with 6 Ac (Ac–S–Ac 120 to 144°). Through its 6 S, Ac2 shares a face with 1 Pa, and corners with 6 Ac (Ac–S–Ac 120 to 144°) and 3 Pa. Through its 6 S, Pa shares a face with 1 Ac, edges with 3 Ac, and corners with 3 Ac. That count leaves out Rb.", "No moments survive from a start with parallel spins.", "The band gap is indirect, from the zone-boundary point k = (0, 0, 1.5) to the zone-boundary point k = (0.5, 0, 0.5). The least direct gap lies at the zone-boundary point k = (0, 0, 1.5). Here k is in the reciprocal axes of the conventional cell."]}, "run_times": {"relaxation_and_ground_state": ["The learned potential PET-MAD, first guess at the structure, which DFT may not use (10 atoms): 11 s on 4 vCPUs (AMD EPYC).", "r²SCAN+rVV10 single point, 3 runs (10 atoms): from 59 s (25 k-points) to 1.7 min (3×3×3 k-mesh, spin-polarised) on 4 vCPUs (Intel Xeon), summing to 4.1 min.", "r²SCAN+rVV10 relaxation (10 atoms, 3×3×3 k-mesh, 7 steps): 4.8 min on 4 vCPUs (Intel Xeon).", "r²SCAN+rVV10 single point with band energies, 2 runs (10 atoms, 3×3×3 k-mesh): 46 s (bands at 10 k-points) and 80 s (bands at 42 k-points) on 4 vCPUs (Intel Xeon).", "r²SCAN+rVV10+SOC single point with band energies, 2 runs (10 atoms, 25 k-points): 46 s (bands at 9 k-points) and 3.6 min (with a search for the band edges over many further k-points) on 16 vCPUs (Intel Xeon).", "Together these used 1.9 vCPU-hours."]}}